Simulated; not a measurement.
{"formula": "LaBiOSe2", "space_group": "P4/nmm", "property": "band gap under pressure", "method": {"name": "r²SCAN+rVV10, from cells of slightly less and more volume with the shape and atoms relaxed, at 0 K", "program": "dft", "known_error": "In our tests of r²SCAN on nine mostly stiff crystals without moments, the gap's dE/d ln V was on average 1.0 eV from the measured one and its dE/dP 7 meV per GPa, though a soft crystal's error per GPa can be many times that."}, "notes": ["Its molecules, chains or layers are only weakly bound to one another, so the modulus, and any slope per GPa, is rough.", "The remaining notes are on the crystal's structure and ground state.", "The ground state's two gaps alone don't show whether spin–orbit coupling has inverted the bands.", "Without spin–orbit coupling, the gap in r²SCAN+rVV10 of a compound of Pb, Bi or Po can be far wider than the real one, as it is in PbTe and Bi₂Te₃.", "With spin–orbit coupling a gap in r²SCAN+rVV10 is usually too narrow, unless the bands are inverted, so it needn't be nearer the real one than the gap without."], "caution": "Some of these results are doubtful; see the notes after them.", "values": {"gap_slope_with_pressure_meV_per_GPa": -34.9, "gap_slope_with_log_volume_eV": 2.08, "least_direct_gap_slope_with_log_volume_eV": 2.12, "hydrostatic_bulk_modulus_GPa": 59.5}, "structure": {"origin_choice": 2, "cell": {"a": 4.122, "c": 14.644}, "sites": [["La", "2c", 0.25, 0.25, 0.0829], ["Bi", "2c", 0.25, 0.25, 0.6328], ["O", "2a", 0.75, 0.25, 0], ["Se", "2c", 0.25, 0.25, 0.3978], ["Se", "2c", 0.25, 0.25, 0.8121]], "relaxed_in": "r²SCAN+rVV10", "starting_structure": "a calculated one from the Materials Project"}, "ground_state": {"method": "r²SCAN+rVV10", "program": "dft", "energy_above_hull_meV_per_atom": 0, "band_gap_eV": 0.87, "band_gap_with_spin_orbit_eV": 0.33, "magnetic_order": "none"}, "notes_on_the_results": {"notes": ["With 2% less and more volume (steps of 0.02 in ln V), and the shape and atoms relaxed, the pressure changes by +1.25 and −1.13 GPa, which is a bulk modulus of 59.5 GPa. Each 1% of volume changes a by 0.21% and c by 0.58%.", "The r²SCAN+rVV10 gap changes by −44 meV when squeezed and by +39 meV when stretched, so dE/d ln V is 2.08 eV and dE/dP is −34.9 meV per GPa.", "The least direct gap changes by −46 meV when squeezed and by +39 meV when stretched, so its dE/d ln V is 2.12 eV and its dE/dP is −35.6 meV per GPa.", "Its elastic constants didn't settle whether the structure is mechanically stable, and these results are for it with its symmetry kept.", "Spin–orbit coupling more than halves the gap in r²SCAN+rVV10, so these values, which leave it out, may be far off."]}, "run_times": {"this_property": ["r²SCAN+rVV10 relaxation in a fixed cell, 5 runs (10 atoms, 243 k-points): from 17 s (4 steps) to 31 s (5 steps) on 16 vCPUs (AMD EPYC), summing to 1.9 min.", "r²SCAN+rVV10 single point with band energies, 3 runs (10 atoms, 128 k-points, bands at 33 k-points): 29 to 33 s each on 4 vCPUs (Intel Xeon), summing to 92 s.", "Together these used 36 vCPU-minutes."]}}